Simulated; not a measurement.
{"film": "amorphous In–Ga–Zn oxide (In:Ga:Zn = 4:2:3)", "defect": "one added H", "method": "Plane-wave PAW DFT in VASP 6.6.1, with the potentials In_d, Ga_d_GW, Zn, O and H, at 450 eV, in a periodic amorphous cell of about 72 metal atoms, made self-consistent at the one k-point (¼, ¼, ¼). Each run begins with a rough one in PBEsol, which in a charged cell gives a BRMIX warning, as it starts from neutral atoms. Every run is a single point at a structure that r²SCAN relaxed in our DFT code, in a cell that a learned potential had quenched. A defect's structure is a minimum from a search about one site. It needn't be the lowest there, nor its charge the stable one. The cell has one defect for about 100 O, and a uniform background cancels any charge. Its O are matched to the perfect film's by the least movement, which also names any vacant site, and a distance from the defect is from the nearest of that site and its H. The O K edge is the absorption of X-rays by one O's 1s electron, in the dipole approximation, as the mean of three polarisations. The cell is made self-consistent, without spin, with a whole 1s electron or half of one taken from that O and from the cell, in the meta-GGA r²SCAN or LAK. With that density held, the empty levels are found at four special k-points. A line's energy is its level, plus the cost in total energy of the whole hole in the same functional, plus one constant for each method, which puts crystalline ZnO's highest peak at 537.6 eV, the median of seven published spectra, which span 1.1 eV. Lines are Gaussians, 1 eV wide at half height, and there are no vibrations or excitations of a second electron. Everything is for 528 to 548 eV. The edge is where the cross-section first reaches 0.25 Mb, the mean energy is weighted by it, and a peak is a maximum that stands out by 3% of the highest. An initial-state shift is the depth of r²SCAN's 1s level with no hole, less the mean in the perfect cell. For that, the levels of the half of the atoms that lie furthest from the defect are aligned with the perfect cell's. The O is the hydroxyl's, or at a vacancy the one within 4 Å whose level the vacancy changes most, up or down. It's compared with the O at the same site of the perfect film. A film's spectrum would be the mean over all its O. The initial-state shifts aren't corrected for the charged defect's periodic images or background. In, Ga and Zn count as bonded to O within 2.65, 2.35 and 2.5 Å, and to H within 2.45, 2.2 and 2.25, and H to O within 1.3.", "film's_making": "The film is modelled by 6 cubic, periodic and stoichiometric cells of 168 atoms, with no surface and no hydrogen of their own. A learned potential cooled each from a melt, at 10 K/ps from 1,900 to 700 K, at no pressure. 2 more of this film's cells were dropped for beginning to crystallise. r²SCAN relaxed the cells to zero pressure, though a cube keeps a shear stress of about 1 GPa, and aged them: it put a vacancy (neutral, and +2) or a proton at each O, or a hydride beside each metal atom, relaxed, undid that and relaxed again, and kept any form that was over 0.04 eV lower with no O–O or metal–metal bond. A wider search can still find lower ones. A sputtered or ALD film isn't made so, and its structure may differ.", "known_errors": "At three sites in r²SCAN with a whole hole, a 3×3×3 mesh in place of the four k-points changed the cross-section by 1% on average, and moved the edge and peaks by at most 0.1 eV, though a faint peak can come or go. No larger cell was tried, and no second code has repeated a spectrum.", "lab_check": "Six measured peaks of crystalline β-Ga₂O₃, In₂O₃ and Mg(OH)₂ were compared with our nearest ones. On the scale that we had fixed beforehand, from the highest peaks of ZnO and MgO, r²SCAN's with a whole hole were 1.0 eV off on average, or 30% of the peaks' spacing, which misses our bar of 15%. That matched different peaks of MgO, so after seeing the spectra we set the scale here on ZnO alone. On it the miss is 0.5 eV (15%) with a whole hole in either functional, which is no fresh test. Half a hole does as well on the oxides, but gives no separate first peak in the hydroxide. The heights weren't checked, and we found no measured spectrum of a film like these or of a defect.", "series": "O K edges: added H atoms in amorphous In–Ga–Zn oxide (In:Ga:Zn = 4:2:3)", "cell": {"name": "cell 4, site 166", "atoms_with_no_defect": "In32 Ga16 Zn24 O96", "side_Å": 12.96, "film's_density_g/cm³": 6.04}, "charge": "+1", "hydrogen_is": "a hydroxyl", "atoms_within_4_Å_of_the_defect_or_described_below,_by_their_numbers_in_this_cell,_xyz_in_Å": "H 168: 0.00 0.00 0.00; O 74: -0.68 0.29 0.63; O 99: 2.29 -0.26 -0.57; Zn 56: 1.99 1.52 0.22; Zn 62: -0.22 1.14 2.40; Zn 55: -1.78 -1.40 1.66; In 26: -2.44 1.54 0.17; O 87: 0.89 2.82 -0.59; O 123: -0.03 -1.85 2.57; O 154: -0.51 -0.73 -3.15; O 160: 1.44 2.07 2.22; O 166: -3.24 -0.55 0.69; Ga 36: 3.27 -1.35 0.55; O 90: -2.10 1.82 2.30; Zn 58: 2.67 -0.53 -2.46; O 126: -3.16 1.34 -1.87; O 120: 1.76 -2.76 -2.14; Ga 37: 0.15 -2.46 -3.10", "O": "atom 74", "is": "a hydroxyl's O", "neighbours_(and_how_many_O_each_metal_has)": "Zn at 2.02 Å (4 O), In at 2.21 Å (6 O), Zn at 2.26 Å (5 O); H at 0.970 Å", "from_the_defect_Å": 0.97, "in_the_perfect_film": "Zn at 1.98 Å (4 O), Zn at 2.00 Å (4 O), In at 2.13 Å (6 O), Zn at 2.16 Å (5 O)", "moved_from_there_Å": 0.16, "initial-state_shift_in_r²SCAN_eV": 0.91, "of_which_the_change_from_the_perfect_film_eV": 1.19, "absorption_in_the_perfect_film": {"cross-section_in_Mb_at_every_0.5_eV_from_528_eV": {"r²SCAN, whole hole": "0.00 0.00 0.00 0.00 0.03 0.08 0.19 0.31 0.44 0.57 0.70 0.85 1.00 1.08 0.89 0.72 0.62 0.51 0.46 0.51 0.63 0.73 0.74 0.65 0.57 0.50 0.44 0.47 0.50 0.49 0.49 0.45 0.39 0.39 0.39 0.36 0.37 0.40 0.42 0.43 0.44", "r²SCAN, half a hole": "0.00 0.00 0.00 0.02 0.06 0.14 0.23 0.34 0.47 0.55 0.68 0.88 1.05 1.09 1.02 0.92 0.77 0.60 0.56 0.64 0.78 0.88 0.83 0.75 0.69 0.63 0.61 0.62 0.60 0.61 0.61 0.53 0.49 0.47 0.43 0.43 0.46 0.48 0.49 0.50 0.49", "LAK, whole hole": "0.00 0.00 0.00 0.01 0.03 0.10 0.21 0.33 0.47 0.61 0.75 0.91 1.05 1.03 0.79 0.64 0.56 0.47 0.45 0.50 0.59 0.68 0.70 0.61 0.53 0.47 0.43 0.46 0.50 0.49 0.48 0.44 0.38 0.39 0.38 0.36 0.37 0.40 0.42 0.42 0.43"}, "peaks_in_eV_(and_Mb)": {"r²SCAN, whole hole": "534.4 (1.08), 538.8 (0.75), 542.0 (0.50)", "r²SCAN, half a hole": "534.3 (1.10), 538.6 (0.88)", "LAK, whole hole": "534.2 (1.07), 538.8 (0.70), 542.0 (0.50)"}, "edge_eV": {"r²SCAN, whole hole": 531.25, "r²SCAN, half a hole": 531.1, "LAK, whole hole": 531.15}, "mean_energy_eV": {"r²SCAN, whole hole": 538.59, "r²SCAN, half a hole": 538.76, "LAK, whole hole": 538.52}}, "absorption_with_the_defect": {"cross-section_in_Mb_at_every_0.5_eV_from_528_eV": {"r²SCAN, whole hole": "0.00 0.00 0.00 0.00 0.00 0.00 0.00 0.00 0.02 0.06 0.16 0.33 0.59 0.89 1.10 1.20 1.34 1.31 1.04 0.94 0.83 0.65 0.52 0.49 0.51 0.54 0.52 0.43 0.39 0.38 0.39 0.43 0.48 0.48 0.47 0.49 0.47 0.45 0.46 0.48 0.50", "r²SCAN, half a hole": "0.00 0.00 0.00 0.00 0.00 0.00 0.00 0.01 0.04 0.09 0.17 0.27 0.38 0.53 0.75 0.93 1.06 1.08 1.05 1.09 1.11 1.02 0.88 0.79 0.77 0.75 0.63 0.51 0.46 0.45 0.50 0.56 0.54 0.53 0.56 0.56 0.53 0.51 0.52 0.52 0.58", "LAK, whole hole": "0.00 0.00 0.00 0.00 0.00 0.00 0.00 0.00 0.02 0.08 0.20 0.41 0.73 1.01 1.13 1.17 1.29 1.23 0.96 0.85 0.75 0.59 0.49 0.46 0.47 0.51 0.51 0.43 0.38 0.37 0.38 0.42 0.48 0.49 0.46 0.47 0.46 0.45 0.46 0.47 0.48"}, "peaks_in_eV_(and_Mb)": {"r²SCAN, whole hole": "536.2 (1.38), 540.6 (0.54)", "r²SCAN, half a hole": "536.3 (1.09), 537.8 (1.11), 543.6 (0.56), 545.2 (0.57)", "LAK, whole hole": "536.1 (1.31), 540.7 (0.52), 544.3 (0.49)"}, "edge_eV": {"r²SCAN, whole hole": 533.28, "r²SCAN, half a hole": 533.42, "LAK, whole hole": 533.14}, "mean_energy_eV": {"r²SCAN, whole hole": 539.35, "r²SCAN, half a hole": 539.91, "LAK, whole hole": 539.25}}, "change_from_the_perfect_film_eV": {"edge": {"r²SCAN, whole hole": 2.04, "r²SCAN, half a hole": 2.32, "LAK, whole hole": 1.99}, "mean energy": {"r²SCAN, whole hole": 0.75, "r²SCAN, half a hole": 1.15, "LAK, whole hole": 0.73}}, "run_times": ["r²SCAN ground state, with core levels and field gradients, in VASP, 2 runs (168 to 169 atoms): 431 to 582 s each on 16 vCPUs (AMD EPYC, Intel Xeon).", "r²SCAN single point with a core hole, and its absorption at that density, in VASP, 2 runs (168 to 169 atoms): 2,035 to 2,645 s each on 16 vCPUs (AMD EPYC).", "r²SCAN single point with half a core hole, and its absorption at that density, in VASP, 2 runs (168 to 169 atoms): 1,582 to 2,167 s each on 16 vCPUs (AMD EPYC, Intel Xeon).", "LAK single point with a core hole, and its absorption at that density, in VASP, 2 runs (168 to 169 atoms): 2,646 to 2,771 s each on 16 vCPUs (AMD EPYC, Intel Xeon).", "LAK ground state, with core levels and field gradients, in VASP, 2 runs (168 to 169 atoms): 510 to 653 s each on 16 vCPUs (AMD EPYC, Intel Xeon)."]}